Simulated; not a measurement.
{"formula": "BeSeO3·H2O", "space_group": "P2_12_12_1", "property": "point defect", "of": {"defect": "interstitial Li"}, "method": {"name": "r²SCAN supercell at one k-point, searched from several starting structures in PBEsol, corrected for its size, and set against HSE06's band edges", "program": "VASP 6.6.1, with our DFT code for the band edges and the permittivity, and pydefect 0.10.1 for the correction"}, "notes": ["Charges from +1 to −1 were calculated, in a supercell of 128 atoms whose images lie 11.2 Å apart. There, at one mean-value k-point, away from Γ, VASP relaxed eight defect structures with PBEsol, and then, with r²SCAN, the best at each charge that the defect held. A relaxation stops, often at its first step in the second functional, once it is predicted to gain under 4 meV more in the first or 8 meV in the second, and that gain is counted. One that runs out of steps may have up to 50 meV left. The size correction (after Kumagai and Oba) uses a static permittivity of 4.4 to 6.1 by axis.", "Only its likeliest places were calculated, so a lower one may have been missed. Only the nearest neighbours are listed, so longer bonds may be left out. HSE06 often makes so wide a gap too narrow, by a few tenths of an eV or, in the widest, by over 2 eV, so levels may lie further from one edge or both than is given, and one just inside the true gap may be missed. The edges' error also passes into the formation energies of charged states, and of those with a shallow or localised carrier.", "The remaining notes are on the crystal's structure and ground state.", "The gap in r²SCAN is typically 20 to 30% too narrow, by our tests."], "caution": "Some of these results are doubtful; see the notes after them.", "structure": {"cell": {"a": 5.593, "b": 7.524, "c": 7.819}, "sites": [["Be", "4a", 0.114, 0.2383, 0.2323], ["H", "4a", 0.1325, 0.5918, 0.5588], ["H", "4a", 0.2269, 0.5381, 0.1845], ["Se", "4a", 0.2077, 0.0842, 0.5764], ["O", "4a", 0.091, 0.0874, 0.0836], ["O", "4a", 0.1614, 0.767, 0.2117], ["O", "4a", 0.21, 0.8302, 0.8841], ["O", "4a", 0.2336, 0.4152, 0.142]], "relaxed_in": "r²SCAN", "starting_structure": "a calculated one from the Materials Project"}, "values": {"host_band_gap_eV": 6.58, "stable_charges": [1, 0], "further_charges_may_be_stable": true, "transition_levels": [{"charges": "+1/0", "above_valence_band_eV": 3.71, "below_conduction_band_eV": 2.87}], "formation_energy_with_fermi_level_at_valence_band_top_eV": {"+1": -1.47, "0": 2.24}, "formation_energy_with_fermi_level_in_mid_gap_eV": 1.82, "growth_for_these_energies": {"favours_the_defect": "most", "chemical_potentials_from_elements_at_0_K_eV": {"Li": -3.24}, "in_equilibrium_with": ["elemental Se", "solid Be(OH)₂ from the Materials Project", "solid Li₂SeO₃ (structure by analogy)"]}, "unpaired_electrons": {"+1": 0, "0": 1}, "capture_of_a_carrier": {"charge_before": 0, "captures": "hole", "zero_phonon_line_eV": 3.71, "relaxation_energy_eV": 2.44, "mean_phonon_energy_meV": null, "huang_rhys_factor": null, "classical_barrier_to_nonradiative_capture_eV": null, "emission_peak_if_radiative_eV": 1.27, "emission_width_at_300_K_eV": 0.98}}, "ground_state": {"method": "r²SCAN", "program": "our DFT code", "energy_above_hull_meV_per_atom": 0, "magnetic_order": "none"}, "notes_on_the_results": {"notes": ["Aligned by the mean electrostatic potential, HSE06's valence-band top lies 0.70 eV below r²SCAN's, and its conduction-band bottom 0.45 eV above r²SCAN's, whose gap is 5.43 eV with the supercell's settings. Unless it is said below, a deep level stays put while those edges move, so its depth changes by that edge's shift.", "At a charge of +1, it has 4 O at 1.89 to 2.24 Å and 1 H at 2.08 Å. At a charge of 0, with one unpaired electron and 59% of the atoms' spin on one Se, it has 3 O at 1.83 to 2.06 Å and 1 H at 2.13 Å, and one H atom has moved 2.5 Å off its site. At a charge of −1, it has 4 O at 1.82 to 2.08 Å and 1 H at 2.15 Å, and one H atom has moved 2.6 Å off its site.", "From its element at 0 K, whatever else that would form, it costs 3.24 eV less.", "At a charge of 0 the defect can capture a hole from the valence-band top, which frees 3.71 eV. The atoms then rearrange, by 12.8 amu^½ Å in mass-weighted distance, and give 2.44 eV to phonons, so the emission peaks at 1.27 eV. Of that relaxation, 0.26 eV is the correction for the cell's size, mostly for the ions' polarisation beyond it. The motion and its forces are only those within the cell. An atom moves by 1.5 Å or more, so that distance is too long if a like site lies nearer. By the forces that set off that motion, the phonons' mean energy is 57 meV, and so the Huang–Rhys factor is 43. That makes the band 0.87 eV wide at half its height in the cold, and 0.98 eV at 300 K. The two states' parabolas cross 0.17 eV up, which is the classical barrier to capture without light. Any error in HSE06's gap passes into these energies. One pair of parabolas doesn't describe so long a move, so the phonons' energy, the Huang–Rhys factor and the barrier can't be trusted. The hole is taken from its band's edge, though by this method it first traps itself in this crystal, by 0.72 eV, which would lower the zero-phonon line by as much. In our tests in GaN, this method's emission peaks were 0.15 to 0.9 eV too low.", "At a charge of −1 the defect has more electrons than its kind usually holds. The extra electrons may be trapped on the host's atoms beside it, and no run shows whether they would be lower if trapped far away.", "A charge more negative than 0 would be unusual for this defect, and isn't counted. Whether a charge more negative than 0 is stable isn't known, since that turns on an energy that this method can't give.", "These numbers aren't settled, and are only for information. With the Fermi level at the valence-band top, the formation energy came out at 6.17 eV at a charge of −1. Counted from the valence-band top, the runs put the level (0/−1) at 3.93 eV.", "H₂ and O₂ are taken as no richer than at 1000 K and 1 bar, and all else is at 0 K. With the Fermi level less than 1.47 eV above the valence-band top its energy is below zero, so it would form until it had pushed the Fermi level back."], "on_the_method": {"known_error": "This sort of defect wasn't checked systematically, but donors' levels deeper than 0.1 eV were 0.4 eV from measured ones on average, and anion vacancies' 0.6 eV; formation energies were 0.5 eV off for Schottky and Frenkel pairs, nearly all in halides, and a like calculation of neutral oxygen vacancies was 0.8 eV off."}}, "run_times": {"this_property": ["Our DFT code, r²SCAN single point (32 atoms, 36 k-points): 30 s on 4 vCPUs (Intel Xeon).", "Our DFT code, HSE06 single point with band energies (32 atoms, 16 k-points, bands at 1 k-point): 62 s on 16 vCPUs (AMD EPYC).", "Our DFT code, r²SCAN single point with band energies (32 atoms, 54 k-points, bands at 4 k-points): 25 s on 4 vCPUs (AMD EPYC).", "Our DFT code, r²SCAN DFPT Γ-point phonons, permittivity and Born charges with their ground state (32 atoms, 36 k-points, further k-points of its own for the field's response): 80 s on 16 vCPUs (AMD EPYC).", "pydefect, finite-size charge corrections, 10 runs: 2 to 3 s each on 4 vCPUs (AMD EPYC), summing to 26 s.", "Its runs, timed or not, include those on the perfect crystal, and any on an element, but not those behind its hull of competing phases."]}}